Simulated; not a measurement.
{"formula": "Ba3Fe2GaO9", "space_group": "P-3m1", "property": "optical response and colour of a metal", "method": {"name": "r²SCAN+U (U = 2.5 eV on Fe)", "program": "dft", "known_error": "In our tests on 21 metals, its reflectance near 633 nm missed the measured one by 4 percentage points in the median, but by 19 to 28 in copper, TiN and AuAl₂, and in an earlier test by 38 in VN."}, "notes": ["The spectrum is that of independent particles, without local fields or spin–orbit coupling. The free electrons' damping isn't calculated, but taken as 0.1 eV. The transitions between bands are smeared by 0.1 eV, and their lifetimes, which would smooth peaks and dips, are left out.", "A reflectance is a flat surface's at normal incidence, and the colour is that of its mirror reflection in daylight. They and ε are means over polarisations. The film is free-standing and has that mean ε, and the sunlight is AM1.5G. The sphere is far smaller than the wavelength, and a value for a range is a mean over photon energy. The dip is the lowest clear local minimum from 390 to 750 nm, and its place is only rough.", "These are the figures of the magnetic order that is given, and can change much with that order. The plasma energy and colour can be far off if the moments are false.", "The lowest plasmon is taken as the first energy at which ε₁ rises through zero with an ε₂ under 2, or under 5 if that zero is sharp.", "The remaining notes are on the crystal's structure and ground state.", "r²SCAN+U can choose the wrong magnetic order, or give one to a crystal that really has none."], "caution": "The crystal's structure or ground state is in some doubt; see the notes after the results.", "values": {"unscreened_plasma_energy_of_free_electrons_eV": 1.72, "least_unscreened_plasma_energy_over_polarisations_eV": 1.56, "polarisation_of_plasmon_and_onset": "across c", "lowest_plasmon_eV": null, "interband_onset_eV": null, "reflectance_percent": {"450 nm": 22, "550 nm": 19, "633 nm": 19, "650 nm": 22}, "permittivity_at_633_nm": {"ε1": 1.4, "ε2": 3.5}, "dip_in_reflectance": {"wavelength_nm": 520, "reflectance_percent": 19}, "interband_ε2": {"0.5 eV": 23, "0.75 eV": 11, "1 eV": 12, "1.25 eV": 8.8, "1.5 eV": 6.6, "2 eV": 3.5, "3 eV": 7.7, "5 eV": 0.84}, "colour_CIELAB": {"L*": 51, "a*": 5, "b*": -5, "C*": 7}, "sunlight_absorbed_by_an_opaque_piece_percent": 66, "daylight_through_a_10_nm_film_percent": 68, "width_of_hyperbolic_range_eV": 0.0, "absorption_of_a_small_sphere_in_water_um2_per_um3": {"400 to 700 nm": 19, "700 to 1350 nm": 16}, "mean_interband_ε2_from_800_to_2500_nm": 11}, "structure": {"cell": {"a": 5.601, "c": 6.865}, "sites": [["Ba", "1a", 0, 0, 0], ["Ba", "2d", "1/3", "2/3", 0.3324], ["Fe", "2d", "1/3", "2/3", 0.83], ["Ga", "1b", 0, 0, 0.5], ["O", "3e", 0.5, 0, 0], ["O", "6i", 0.1691, 0.8309, 0.6706]], "relaxed_in": "r²SCAN+U (U = 2.5 eV on Fe)", "starting_structure": "a calculated one from the Alexandria database"}, "ground_state": {"method": "r²SCAN+U", "program": "dft", "energy_above_hull_meV_per_atom": 94, "magnetic_order": "ferromagnetic"}, "notes_on_the_results": {"notes": ["The free electrons' plasma energy is 1.72 eV (1.8 across c and 1.6 along c). The plasmon is given for light polarised across c, where the crystal conducts best. That polarisation's ε₁ first rises through zero at 1.44 eV, but with an ε₂ of 6.3 that is too damped to count as a plasmon. That polarisation has no plasmon up to 24 eV.", "Up to 8 eV, the mean ε₂ of the transitions between bands has local peaks of 7.8 at 3.1 eV, 1.7 at 5.4 eV and 1.9 at 6.3 eV. For light polarised across c, the ε₂ of the transitions between bands is already over 1 at 0.3 eV, the lowest energy that is looked at, so no onset is given. But it falls under 1 higher up. Counting only energies below 5 eV, it stays there longest from 4.40 eV, and that stretch ends at 5.03 eV.", "Between 0.5 and 5 eV, a small sphere of it in water absorbs with its most prominent peak at 3.56 eV, where its cross-section for each volume is 70 μm² per μm³ and ε is −0.89 + 3.3i. The sphere's plasmon needs ε₁ near −3.5 and a small ε₂.", "From 0.84 eV to 0.97 eV, ε₁ is negative for one polarisation and positive for another, and that is the widest of several such stretches. But to count as hyperbolic it has to be larger in size than ε₂ in both, and no such range is 0.05 eV wide. Within that stretch it comes nearest at 0.91 eV, where ε is −0.80 + 11i across c and 0.38 + 14i along c.", "The remaining notes are on the crystal's structure and ground state.", "The crystal comes out as a metal with its U, which suits insulators: a U favours moments, and an order of charges or orbitals that would open a gap can be missed."]}, "run_times": {"this_property": ["r²SCAN+U single point with independent-particle optics (15 atoms, 486 k-points, 154 bands, k·p interpolation between the k-points, spin-polarised): 71 s on 16 vCPUs (AMD EPYC)."]}}